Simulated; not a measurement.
{"material": "amorphous SiO₂/largely crystalline HfO₂ with an oxide layer of 50% Be and 50% In", "family": "dipole layers between amorphous silica and largely crystalline hafnia", "design": {"dopant": "Be", "codopant": "In", "share": 50}, "added_cations_1e14_per_cm2": {"Be": 3.63, "In": 3.63}, "method": "Learned potentials made this structure. NEP89 quenched the two films, and PET-MAD relaxed them, and then, with every mass set to 25 u, melted the middle of the stack at 5000 K, held it at 3200 K for 4.5 ps, cooled it to 1400 K in 9 ps and then to 100 K, and relaxed it. r²SCAN at 500 eV (PAW, Γ point, dipole correction) then relaxed it for up to 12 steps, towards 0.12 eV/Å. Atoms tagged 0 stayed where the potentials put them, and those tagged 2 moved as one body. The undoped stacks' and crystalline oxides' values were calculated beforehand in the DFT code, with the same PAW files. A threshold shift is the vacuum step of a blank, which is the same stack with a layer of HfO₂, less this stack's.", "check_against_measurements": "This method missed its check: for six elements, differences between mean shifts were 0.32 V off, where 0.25 was allowed and predicting no change gives 0.44. That supports a large change's direction, and not its size. The other quantities are unchecked. No measured shift was compared for Be. No measured shift was compared for In.", "limits": "There is no silicon channel, gate metal or fixed charge, and the layer was put at the interface by hand. The potentials have no explicit long-range electrostatics. PET-MAD's energies favour large dipoles more than r²SCAN's do, so it probably exaggerates differences between layers. The slab's free faces can set its gap. The melt's height is fixed by an assumed volume for each oxide, which the added thickness mostly repeats.", "note": "This is one small glass. Its step scatters from glass to glass by 0.6 to 1.2 V, depending on the layer, so only the mean of many is a prediction. A state's shares are as the DFT code divides it among the atoms, and another division would give other shares.", "zero_of_the_shifts": "The blank only adds HfO₂ to HfO₂, which should shift nothing, yet its vacuum step lies 0.26 ± 0.05 V from that of the stack with no layer, for an unknown cause. So the zero of these shifts is unsure by about that much, and those from the blank were mostly more negative than the measured ones. This layer's mean shift is negative from the blank and positive from the stack with no layer, so the calculation doesn't show which way it moves a threshold.", "threshold_shift_of_all_cells_V": {"mean": -0.078, "standard_error": 0.077, "cells": 125, "mean_from_the_stack_with_no_layer": 0.182}, "r2SCAN": {"vacuum_step_hafnia_less_silica_eV": -2.627, "slab_gap_eV": 3.005, "highest_filled_state_shares": {"O": 0.95, "Si": 0.03, "Hf": 0.0, "In": 0.01, "Be": 0.0}, "lowest_empty_state_shares": {"O": 0.56, "Si": 0.02, "Hf": 0.08, "In": 0.32, "Be": 0.02}, "threshold_shift_V": 1.165, "largest_force_left_eV_per_angstrom": 0.107, "dopants": {"Be": {"effective_coordination_number": 3.05, "oxygen_bond_angstrom": 1.561, "share_of_its_oxygens_on_Si": 0.4, "share_of_its_oxygens_on_Hf": 0.6}, "In": {"effective_coordination_number": 4.28, "oxygen_bond_angstrom": 2.088, "share_of_its_oxygens_on_Si": 0.31, "share_of_its_oxygens_on_Hf": 0.69}}, "Si_O_Si_bridges": 43, "oxygens_on_one_Si": 10, "O_O_bonds": 0}, "structure_from_the_learned_potentials": {"cell_angstrom": [10.5, 10.5, 28.0], "elements": "O Si O O O O O O O O O O O Si Si Si O O Si Si O O O O Si Si O Si Si O Si O Si O O O O Si O Si Si O O O Si O O O O O Si O O O O O O O Si O Si O Si O O Si Si Si Si O O O Hf O O Hf Hf O O O O O O O O O O O O Hf O O O Hf O Hf O O O O O O Hf O Hf O O Hf Hf Hf O O Hf O O O Hf Hf O O O O Hf O Hf Hf O Hf O Hf O Hf O O Hf Hf O O O Hf O O O Hf O O O O O In Be Be In Be O O In O O Be In O", "tags": "011001110001000011001101111100011001001110000010100101100001111000110011111211222221112122211112112122211122112122221122112121221122211222111212111111111111111111", "positions_angstrom": [[9.02, 7.674, 5.937], [10.086, 4.068, 11.387], [3.649, 7.522, 10.386], [6.569, 7.898, 8.547], [5.704, 0.952, 7.589], [2.145, 8.622, 12.563], [5.883, 5.439, 14.39], [2.792, 1.627, 9.646], [7.184, 9.766, 6.0], [5.627, 4.313, 5.371], [6.888, 3.154, 7.256], [3.04, 3.22, 11.716], [9.786, 10.264, 5.897], [10.114, 6.482, 6.276], [3.222, 9.884, 6.218], [6.782, 3.162, 5.628], [9.215, 8.196, 14.861], [6.628, 7.951, 14.938], [4.653, 4.762, 6.637], [9.652, 3.538, 5.912], [5.732, 6.108, 10.34], [1.038, 7.446, 10.551], [3.261, 10.345, 7.77], [5.796, 2.775, 9.674], [5.39, 7.003, 14.28], [2.293, 6.813, 9.776], [1.785, 9.818, 10.008], [7.837, 8.847, 14.228], [9.175, 4.836, 8.534], [6.327, 1.685, 5.137], [5.993, 0.391, 6.065], [7.723, 9.797, 10.372], [1.236, 8.915, 11.27], [0.166, 2.249, 5.77], [3.303, 5.57, 6.213], [0.93, 4.728, 12.115], [5.41, 5.811, 7.603], [2.508, 6.942, 6.63], [2.241, 0.836, 12.199], [5.998, 2.367, 11.293], [7.851, 8.645, 9.21], [2.224, 7.022, 8.222], [3.272, 8.268, 6.137], [9.987, 6.098, 7.868], [8.67, 9.215, 6.428], [1.891, 0.118, 5.596], [8.678, 7.646, 10.245], [4.352, 3.371, 7.474], [8.728, 4.638, 12.08], [10.084, 5.055, 5.465], [0.534, 0.724, 6.3], [10.002, 4.493, 9.846], [1.067, 7.062, 5.918], [10.196, 9.394, 11.692], [5.798, 3.492, 12.557], [8.748, 9.251, 8.049], [8.274, 3.358, 5.056], [9.363, 3.619, 7.495], [5.638, 2.512, 8.062], [4.749, 1.323, 11.506], [8.706, 8.875, 11.342], [3.597, 5.644, 12.181], [2.449, 4.684, 11.527], [4.597, 10.316, 5.497], [0.81, 0.624, 7.929], [6.348, 6.304, 8.803], [3.185, 1.683, 11.226], [4.606, 6.677, 11.385], [2.168, 0.381, 8.819], [7.698, 5.417, 8.798], [5.262, 7.413, 12.703], [2.383, 5.2, 9.993], [1.45, 4.796, 15.61], [5.838, 6.31, 17.492], [7.164, 8.715, 19.268], [1.972, 0.779, 22.511], [1.94, 9.785, 18.572], [0.78, 6.543, 14.825], [3.721, 7.178, 22.943], [3.721, 9.985, 22.884], [7.22, 9.987, 22.891], [7.222, 1.928, 22.942], [3.721, 4.735, 22.889], [3.709, 0.607, 18.449], [7.23, 3.893, 19.128], [0.155, 9.189, 19.253], [8.961, 4.782, 20.935], [7.876, 10.415, 14.597], [8.97, 7.503, 21.128], [8.97, 0.781, 22.514], [5.47, 10.03, 20.93], [9.329, 1.582, 15.876], [3.675, 8.661, 19.241], [5.406, 10.091, 18.853], [2.327, 8.607, 16.98], [1.971, 6.03, 22.516], [2.15, 5.916, 17.18], [3.835, 5.995, 19.006], [8.96, 10.031, 20.93], [8.763, 5.54, 14.682], [7.219, 4.738, 22.897], [5.47, 4.782, 20.934], [5.472, 0.78, 22.515], [3.838, 1.82, 15.101], [5.414, 4.665, 18.601], [4.977, 3.742, 16.84], [3.721, 1.926, 22.941], [0.222, 3.366, 21.416], [0.127, 2.368, 17.315], [2.22, 4.722, 18.821], [1.969, 4.777, 20.933], [8.65, 9.349, 17.199], [3.723, 8.616, 21.413], [1.972, 2.251, 21.124], [5.471, 7.503, 21.13], [1.968, 10.026, 20.928], [3.868, 7.393, 17.491], [9.004, 4.715, 18.697], [0.219, 9.985, 22.881], [0.222, 7.178, 22.941], [1.976, 3.355, 17.262], [9.546, 1.628, 18.71], [0.222, 8.615, 21.412], [0.824, 2.836, 14.908], [7.221, 3.371, 21.418], [8.718, 10.39, 18.925], [7.223, 7.179, 22.944], [3.722, 3.367, 21.415], [0.327, 3.897, 19.29], [7.681, 4.304, 13.677], [0.223, 1.926, 22.94], [8.97, 6.032, 22.519], [5.474, 2.253, 21.13], [8.578, 6.503, 18.168], [7.273, 7.796, 17.445], [5.472, 6.031, 22.519], [8.971, 2.255, 21.128], [0.22, 4.736, 22.887], [5.428, 8.837, 17.288], [4.902, 3.538, 14.605], [3.763, 3.453, 19.242], [1.971, 7.5, 21.126], [1.189, 0.633, 17.283], [7.221, 8.62, 21.416], [3.118, 4.502, 14.737], [1.17, 10.043, 14.731], [6.769, 2.762, 14.954], [7.45, 1.782, 11.516], [8.775, 2.407, 13.659], [3.689, 2.153, 17.193], [9.89, 2.408, 14.675], [8.809, 2.03, 12.07], [9.963, 10.032, 15.784], [7.827, 1.566, 14.773], [10.137, 2.474, 11.515], [9.911, 4.245, 16.928], [2.09, 1.29, 14.122], [6.922, 0.776, 18.68], [4.045, 7.35, 15.177], [9.721, 6.701, 14.744], [2.11, 8.165, 14.542], [7.863, 8.527, 12.668]]}, "structure_after_r2SCAN": {"cell_angstrom": [10.5, 10.5, 28.0], "elements": "O Si O O O O O O O O O O O Si Si Si O O Si Si O O O O Si Si O Si Si O Si O Si O O O O Si O Si Si O O O Si O O O O O Si O O O O O O O Si O Si O Si O O Si Si Si Si O O O Hf O O Hf Hf O O O O O O O O O O O O Hf O O O Hf O Hf O O O O O O Hf O Hf O O Hf Hf Hf O O Hf O O O Hf Hf O O O O Hf O Hf Hf O Hf O Hf O Hf O O Hf Hf O O O Hf O O O Hf O O O O O In Be Be In Be O O In O O Be In O", "tags": "011001110001000011001101111100011001001110000010100101100001111000110011111211222221112122211112112122211122112122221122112121221122211222111212111111111111111111", "positions_angstrom": [[9.02, 7.674, 5.937], [10.097, 4.036, 11.368], [3.632, 7.498, 10.37], [6.569, 7.898, 8.547], [5.704, 0.952, 7.589], [2.176, 8.61, 12.527], [5.82, 5.387, 14.325], [2.795, 1.632, 9.629], [7.184, 9.766, 6.0], [5.627, 4.313, 5.371], [6.888, 3.154, 7.256], [3.049, 3.183, 11.739], [9.786, 10.264, 5.897], [10.114, 6.482, 6.276], [3.222, 9.884, 6.218], [6.782, 3.162, 5.628], [9.14, 8.162, 14.784], [6.578, 7.884, 14.89], [4.653, 4.762, 6.637], [9.652, 3.538, 5.912], [5.735, 6.096, 10.334], [1.033, 7.416, 10.551], [3.261, 10.345, 7.77], [5.766, 2.796, 9.658], [5.334, 6.947, 14.225], [2.281, 6.782, 9.766], [1.777, 9.797, 9.986], [7.756, 8.793, 14.14], [9.175, 4.836, 8.534], [6.327, 1.685, 5.137], [5.993, 0.391, 6.065], [7.743, 9.769, 10.377], [1.239, 8.896, 11.248], [0.166, 2.249, 5.77], [3.303, 5.57, 6.213], [0.938, 4.688, 12.112], [5.41, 5.811, 7.603], [2.508, 6.942, 6.63], [2.232, 0.786, 12.124], [5.99, 2.346, 11.238], [7.858, 8.634, 9.198], [2.224, 7.022, 8.222], [3.272, 8.268, 6.137], [9.987, 6.098, 7.868], [8.67, 9.215, 6.428], [1.891, 0.118, 5.596], [8.7, 7.615, 10.201], [4.352, 3.371, 7.474], [8.724, 4.576, 12.055], [10.084, 5.055, 5.465], [0.534, 0.724, 6.3], [10.014, 4.484, 9.839], [1.067, 7.062, 5.918], [10.195, 9.342, 11.702], [5.783, 3.482, 12.476], [8.748, 9.251, 8.049], [8.274, 3.358, 5.056], [9.363, 3.619, 7.495], [5.638, 2.512, 8.062], [4.755, 1.289, 11.47], [8.717, 8.818, 11.316], [3.611, 5.608, 12.16], [2.456, 4.65, 11.517], [4.597, 10.316, 5.497], [0.81, 0.624, 7.929], [6.348, 6.304, 8.803], [3.194, 1.656, 11.2], [4.596, 6.661, 11.356], [2.168, 0.381, 8.819], [7.698, 5.417, 8.798], [5.236, 7.408, 12.67], [2.383, 5.167, 9.987], [1.344, 4.768, 15.462], [5.748, 6.261, 17.369], [7.063, 8.658, 19.134], [1.863, 0.741, 22.365], [1.862, 9.746, 18.426], [0.704, 6.524, 14.684], [3.612, 7.14, 22.797], [3.612, 9.947, 22.737], [7.11, 9.949, 22.745], [7.114, 1.89, 22.796], [3.612, 4.698, 22.742], [3.639, 0.58, 18.333], [7.117, 3.838, 19.0], [0.071, 9.139, 19.102], [8.852, 4.744, 20.789], [7.739, 10.364, 14.477], [8.861, 7.466, 20.981], [8.861, 0.744, 22.367], [5.361, 9.992, 20.784], [9.243, 1.501, 15.794], [3.574, 8.623, 19.104], [5.322, 10.054, 18.708], [2.254, 8.579, 16.823], [1.862, 5.992, 22.37], [2.014, 5.894, 17.049], [3.735, 5.949, 18.859], [8.851, 9.993, 20.783], [8.701, 5.508, 14.621], [7.11, 4.7, 22.751], [5.361, 4.744, 20.788], [5.363, 0.743, 22.369], [3.754, 1.766, 14.968], [5.306, 4.609, 18.457], [4.874, 3.689, 16.72], [3.612, 1.888, 22.795], [0.113, 3.329, 21.269], [0.045, 2.328, 17.208], [2.107, 4.699, 18.676], [1.86, 4.74, 20.787], [8.544, 9.291, 17.068], [3.614, 8.578, 21.266], [1.863, 2.213, 20.978], [5.362, 7.465, 20.984], [1.86, 9.989, 20.782], [3.79, 7.346, 17.357], [8.883, 4.66, 18.55], [0.11, 9.948, 22.735], [0.113, 7.14, 22.795], [1.88, 3.341, 17.13], [9.501, 1.541, 18.604], [0.113, 8.577, 21.265], [0.716, 2.792, 14.815], [7.112, 3.334, 21.272], [8.623, 10.329, 18.781], [7.114, 7.142, 22.798], [3.613, 3.329, 21.269], [0.216, 3.853, 19.148], [7.628, 4.259, 13.62], [0.114, 1.889, 22.794], [8.861, 5.994, 22.372], [5.364, 2.216, 20.983], [8.493, 6.456, 18.046], [7.177, 7.731, 17.301], [5.363, 5.993, 22.373], [8.862, 2.217, 20.981], [0.111, 4.698, 22.74], [5.341, 8.793, 17.158], [4.813, 3.482, 14.459], [3.645, 3.423, 19.113], [1.862, 7.463, 20.98], [1.185, 0.637, 17.164], [7.112, 8.582, 21.269], [3.026, 4.446, 14.644], [1.067, 10.021, 14.613], [6.667, 2.697, 14.869], [7.443, 1.765, 11.426], [8.692, 2.35, 13.591], [3.558, 2.108, 17.043], [9.794, 2.336, 14.605], [8.788, 2.019, 12.0], [9.886, 9.979, 15.684], [7.705, 1.5, 14.651], [10.149, 2.442, 11.501], [9.778, 4.169, 16.798], [1.98, 1.268, 14.019], [6.84, 0.728, 18.534], [3.99, 7.281, 15.109], [9.654, 6.676, 14.632], [2.047, 8.149, 14.49], [7.836, 8.412, 12.601]]}, "run_times": ["melt and quench of 2 cells with the learned potential PET-MAD, 64 runs (162 atoms): 2,107 to 5,176 s each on 4 vCPUs (AMD EPYC, Intel Xeon).", "r²SCAN relaxation, 128 runs (162 atoms): 114 to 849 s each on 16 vCPUs (AMD EPYC, Intel Xeon).", "HSE06 single point, 4 runs (162 atoms): 663 to 802 s each on 16 vCPUs (Intel Xeon)."]}